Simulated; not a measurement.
{"material": "amorphous Ti₀.₇Ga₀.₃O₁.₈₅ on monolayer MoTe₂", "family": "amorphous insulators on monolayer channels", "design": {"channel": "MoTe2", "host": "Ti", "guest": "Ga", "share": 0.3, "nitrogen": 0}, "what": "one periodic stack of amorphous Ti₀.₇Ga₀.₃O₁.₈₅ and monolayer MoTe₂, with two interfaces", "formula": "Ga16Mo12Ti37H8O102Te24", "method": "A stack is periodic, with one perfect trigonal prismatic sheet of 12 formula units between the two faces of a film of the insulator. The film was melted and quenched alone by the learned potential PET-MAD, with every mass set to 25 u, and four hydrogens on each face, which extra anions balance (two H₂O in an oxide). Restraints kept it within 21 Å, the anions apart, and each hydrogen on an anion near its face. That potential, with D3's dispersion, laid the sheet on the film and set the stack's height. Then r²SCAN+rVV10 relaxed its atoms for up to about eight steps at Γ, and r²SCAN at one other k-point lined up the sheet and the film's middle by the potentials at their atoms. The insulator's edges are medians over 6 cells of the glass alone, which PET-MAD quenched and r²SCAN relaxed. They are from PBE0 with 1/ε∞ of exact exchange, in one snapshot of PET-MAD's zero-point and 300 K vibrations. The sheet is cut from the 2H crystal, as r²SCAN+rVV10 relaxes that. Its edges are the free sheet's in HSE06, each moved as spin–orbit coupling moves r²SCAN's. The code is our DFT code, but for the crystal, the spin–orbit shifts and the glass's ε∞, which are VASP's.", "check_against_measurements": {"summary": "This method failed its check, against 20 barriers for holes by photoemission on MoS₂ and WS₂ of one or more layers. A change of insulator was 1.31 eV off (root mean square), where 0.5 was allowed and predicting no change gives 1.28. The values were 1.0 eV off, and the worst, one each of TiO₂ and ZnO, 2.5 eV. Three changes of channel on silica were 0.95 eV off, against 0.57. Six conduction edges by internal photoemission were from 0.4 eV too low to 1.4 eV too high. These figures are from before hydrogen was tethered to the anions in the melt. The channel's gap, which the barrier for electrons subtracts, is unchecked, as are the density, the permittivity and the bonds.", "properties": {}}, "caveats": ["The barriers rest on the dipoles of the film's faces, which the potential and the assumed amount of hydrogen set, and the standard errors leave that out. The potential feels no long-range field, and nothing keeps a film unpolarised. So a stack's barriers are for the film's middle, between faces whose own can differ by 2 eV. An insulator that is grown on a sheet may meet it quite differently, and its screening of the sheet's gap isn't included.", "A stack has a gap if r²SCAN gives it over 0.3 eV at its one k-point. The others are averaged in, and the mean is unsound if they are the majority.", "By our own rule, a cell is partly crystallised if its cations' strongest Bragg peak is over half a perfect crystal's. Glassy ones have 0.15 to 0.4 of it, and some lie between.", "The hybrid's gaps of these glasses can miss those of real films by about 2 eV either way. Silica's is 9.9 eV against a measured 8.9 (Afanas'ev and Stesmans, 2000).", "The quick quench leaves defects in some films, such as molecules of water, or silicon with under four anions."], "this_stack": {"electron_barrier_ev": 0.502, "hole_barrier_ev": 3.145, "r2scan_gap_at_one_k_point_ev": 1.065}, "mean_of_all_stacks": {"electron_barrier_ev": 0.142, "hole_barrier_ev": 3.504, "percent_with_a_gap": 100.0}, "partly_crystallised": false, "strongest_bragg_peak_of_the_cations": 0.174, "closest_pair_across_without_hydrogen": {"atoms": "Te–O", "angstrom": 2.83}, "hydrogens_on_no_anion": 0, "oxygens_with_two_or_more_hydrogens": 1, "quench_ps": 15.0, "structure_from_learned_potential": {"lattice_angstrom": [[12.271, 0.0, 0.0], [-6.135, 10.627, 0.0], [0.0, 0.0, 24.394]], "sites_fractional": [["Mo", 0.1707, 0.6481, 0.0619], ["Te", 0.838, 0.3151, 0.9892], ["Te", 0.8362, 0.3137, 0.1361], ["Mo", 0.3365, 0.9817, 0.0595], ["Te", 0.002, 0.6473, 0.9895], ["Te", 0.0041, 0.6482, 0.1357], ["Mo", 0.1695, 0.1464, 0.0614], ["Te", 0.8373, 0.8152, 0.9874], ["Te", 0.8358, 0.8134, 0.1355], ["Mo", 0.339, 0.4802, 0.0624], ["Te", 0.0025, 0.1469, 0.9885], ["Te", 0.0032, 0.1461, 0.1359], ["Mo", 0.5022, 0.8152, 0.0605], ["Te", 0.1717, 0.478, 0.9909], ["Te", 0.1722, 0.4819, 0.1357], ["Mo", 0.5051, 0.3139, 0.0603], ["Te", 0.1679, 0.9806, 0.987], ["Te", 0.1713, 0.9808, 0.1347], ["Mo", 0.6717, 0.6479, 0.0608], ["Te", 0.3368, 0.3136, 0.9877], ["Te", 0.3385, 0.3118, 0.1341], ["Mo", 0.8361, 0.9801, 0.0619], ["Te", 0.5034, 0.647, 0.9874], ["Te", 0.5062, 0.6504, 0.1332], ["Mo", 0.6701, 0.1475, 0.0616], ["Te", 0.3349, 0.8125, 0.9861], ["Te", 0.3368, 0.8178, 0.1337], ["Mo", 0.8363, 0.4809, 0.0627], ["Te", 0.5051, 0.1474, 0.9862], ["Te", 0.5024, 0.1469, 0.1343], ["Mo", 0.003, 0.815, 0.062], ["Te", 0.672, 0.4813, 0.9873], ["Te", 0.669, 0.481, 0.1353], ["Mo", 0.0032, 0.313, 0.0632], ["Te", 0.6704, 0.9812, 0.9873], ["Te", 0.6684, 0.9799, 0.1349], ["O", 0.0416, 0.3374, 0.4868], ["O", 0.0042, 0.8617, 0.5606], ["Ti", 0.5431, 0.0563, 0.3924], ["O", 0.2584, 0.373, 0.5283], ["Ti", 0.0275, 0.1951, 0.6449], ["O", 0.4741, 0.6663, 0.6611], ["Ga", 0.6818, 0.7003, 0.5292], ["O", 0.4086, 0.0065, 0.5729], ["O", 0.0874, 0.8043, 0.7648], ["O", 0.1875, 0.6732, 0.7923], ["O", 0.3704, 0.6987, 0.2303], ["Ga", 0.4257, 0.5939, 0.254], ["O", 0.6281, 0.9284, 0.6349], ["O", 0.381, 0.2018, 0.3803], ["Ti", 0.9944, 0.2439, 0.7836], ["O", 0.5386, 0.327, 0.2861], ["Ga", 0.5827, 0.8182, 0.6975], ["O", 0.0471, 0.0907, 0.516], ["O", 0.535, 0.5236, 0.5345], ["Ti", 0.1267, 0.7417, 0.3855], ["O", 0.3628, 0.612, 0.3272], ["Ti", 0.5437, 0.8555, 0.4758], ["O", 0.8391, 0.7581, 0.3058], ["Ti", 0.4489, 0.9672, 0.7619], ["O", 0.1435, 0.3806, 0.3656], ["O", 0.1164, 0.7461, 0.649], ["Ti", 0.9565, 0.8792, 0.3557], ["O", 0.465, 0.8216, 0.7446], ["O", 0.7312, 0.9285, 0.4426], ["O", 0.3585, 0.3079, 0.6836], ["O", 0.292, 0.1676, 0.2744], ["O", 0.3441, 0.7816, 0.6082], ["O", 0.6349, 0.2696, 0.3816], ["Ti", 0.987, 0.4816, 0.4684], ["O", 0.9994, 0.9104, 0.6785], ["O", 0.028, 0.3163, 0.5967], ["O", 0.6694, 0.1707, 0.6098], ["O", 0.9642, 0.7144, 0.3759], ["Ti", 0.7899, 0.9205, 0.7964], ["Ti", 0.2739, 0.8894, 0.6204], ["O", 0.8225, 0.647, 0.7104], ["O", 0.8548, 0.2375, 0.7629], ["O", 0.3366, 0.009, 0.7973], ["Ti", 0.0653, 0.6471, 0.8415], ["O", 0.983, 0.5577, 0.7071], ["Ti", 0.3137, 0.962, 0.4948], ["Ti", 0.5142, 0.7975, 0.8173], ["O", 0.7858, 0.657, 0.4976], ["O", 0.5855, 0.0834, 0.7265], ["Ga", 0.9534, 0.8049, 0.733], ["Ti", 0.2377, 0.6992, 0.5365], ["O", 0.6781, 0.8753, 0.8509], ["O", 0.8427, 0.8034, 0.7845], ["O", 0.8475, 0.1639, 0.6515], ["O", 0.4538, 0.0531, 0.4528], ["O", 0.8823, 0.6224, 0.6064], ["O", 0.9134, 0.5497, 0.8151], ["O", 0.6902, 0.1585, 0.4522], ["O", 0.8354, 0.1264, 0.541], ["O", 0.2102, 0.8548, 0.4375], ["O", 0.9468, 0.895, 0.4312], ["Ti", 0.0522, 0.9751, 0.6126], ["Ti", 0.2621, 0.5591, 0.7783], ["O", 0.6304, 0.4357, 0.6065], ["Ti", 0.3327, 0.1937, 0.6325], ["O", 0.3747, 0.8041, 0.4934], ["O", 0.972, 0.2868, 0.8681], ["O", 0.3259, 0.5976, 0.5564], ["O", 0.877, 0.974, 0.3434], ["O", 0.2273, 0.0149, 0.632], ["O", 0.0106, 0.6191, 0.5089], ["Ga", 0.7857, 0.2691, 0.3491], ["Ti", 0.7233, 0.9473, 0.3695], ["O", 0.213, 0.2409, 0.4378], ["Ti", 0.7718, 0.9844, 0.5841], ["O", 0.1548, 0.1675, 0.6161], ["O", 0.823, 0.4712, 0.4422], ["O", 0.6768, 0.5274, 0.3606], ["O", 0.2209, 0.7735, 0.3245], ["O", 0.9301, 0.075, 0.8102], ["O", 0.7058, 0.7077, 0.6068], ["O", 0.6085, 0.7376, 0.7652], ["Ti", 0.1787, 0.9282, 0.8205], ["O", 0.0543, 0.2231, 0.7163], ["Ti", 0.7261, 0.5951, 0.6396], ["Ti", 0.4089, 0.4751, 0.6864], ["O", 0.0728, 0.5711, 0.3977], ["O", 0.2569, 0.069, 0.4991], ["Ga", 0.0206, 0.4371, 0.3427], ["Ga", 0.8562, 0.2053, 0.4699], ["O", 0.5324, 0.9039, 0.4018], ["Ga", 0.8201, 0.5004, 0.752], ["O", 0.1253, 0.8046, 0.8734], ["O", 0.3112, 0.883, 0.7021], ["Ti", 0.8449, 0.2629, 0.59], ["Ga", 0.4009, 0.3475, 0.2769], ["O", 0.6862, 0.5202, 0.7963], ["Ti", 0.1551, 0.4319, 0.5478], ["O", 0.7931, 0.8865, 0.5344], ["O", 0.6991, 0.0911, 0.3484], ["O", 0.3648, 0.5019, 0.7512], ["O", 0.2767, 0.4557, 0.6406], ["O", 0.5915, 0.547, 0.6942], ["O", 0.1275, 0.9616, 0.3409], ["O", 0.0907, 0.5409, 0.8876], ["O", 0.3743, 0.6499, 0.8363], ["Ti", 0.9049, 0.9824, 0.4744], ["Ti", 0.1715, 0.728, 0.7182], ["O", 0.3783, 0.2631, 0.5603], ["Ti", 0.9895, 0.5667, 0.6336], ["Ti", 0.3171, 0.6224, 0.6365], ["O", 0.9122, 0.328, 0.4062], ["Ti", 0.694, 0.3106, 0.4664], ["O", 0.3258, 0.4225, 0.244], ["O", 0.1171, 0.5299, 0.2803], ["O", 0.7349, 0.9617, 0.7321], ["O", 0.6225, 0.2888, 0.5337], ["Ti", 0.5367, 0.3518, 0.3813], ["O", 0.9209, 0.0229, 0.6201], ["Ga", 0.8361, 0.5462, 0.3746], ["O", 0.4811, 0.1988, 0.6492], ["Ti", 0.6474, 0.3043, 0.6423], ["O", 0.1182, 0.0307, 0.8286], ["O", 0.5525, 0.7173, 0.4957], ["Ti", 0.2143, 0.1943, 0.507], ["O", 0.9324, 0.1267, 0.431], ["O", 0.8507, 0.3414, 0.5132], ["O", 0.4218, 0.0268, 0.3377], ["O", 0.3635, 0.5311, 0.437], ["Ga", 0.0861, 0.2747, 0.4258], ["O", 0.8616, 0.4432, 0.3272], ["O", 0.4917, 0.9304, 0.8303], ["Ga", 0.5488, 0.0034, 0.5922], ["O", 0.6113, 0.9559, 0.5343], ["Ti", 0.6762, 0.6651, 0.3204], ["Ga", 0.9281, 0.7004, 0.534], ["O", 0.7103, 0.372, 0.7074], ["O", 0.5575, 0.3702, 0.4553], ["Ti", 0.5355, 0.374, 0.5364], ["O", 0.6402, 0.7802, 0.3478], ["O", 0.8506, 0.3983, 0.6209], ["O", 0.9185, 0.2821, 0.299], ["Ti", 0.3023, 0.0694, 0.3383], ["O", 0.2385, 0.6203, 0.7044], ["Ti", 0.321, 0.4778, 0.3715], ["O", 0.426, 0.4175, 0.3492], ["O", 0.5804, 0.6065, 0.2598], ["O", 0.1304, 0.412, 0.7948], ["O", 0.1623, 0.5526, 0.4927], ["Ga", 0.4082, 0.5465, 0.5083], ["O", 0.1991, 0.8268, 0.5497], ["Ga", 0.7464, 0.1161, 0.7144], ["Ga", 0.2739, 0.6813, 0.2897], ["O", 0.1269, 0.5621, 0.5977], ["Ti", 0.6835, 0.6344, 0.7581], ["H", 0.1226, 0.4716, 0.2554], ["H", 0.6167, 0.3964, 0.2729], ["H", 0.9331, 0.2131, 0.3061], ["H", 0.2064, 0.1413, 0.2643], ["H", 0.8876, 0.2465, 0.8824], ["H", 0.1792, 0.567, 0.8893], ["H", 0.0097, 0.3783, 0.874], ["H", 0.0492, 0.0497, 0.8254]]}, "structure_after_r2scan": {"lattice_angstrom": [[12.271, 0.0, 0.0], [-6.135, 10.627, 0.0], [0.0, 0.0, 24.394]], "sites_fractional": [["Mo", 0.157, 0.6331, 0.0637], ["Te", 0.8232, 0.2986, 0.991], ["Te", 0.8211, 0.2977, 0.1389], ["Mo", 0.3206, 0.9663, 0.0614], ["Te", 0.9878, 0.6325, 0.9915], ["Te", 0.9897, 0.633, 0.1376], ["Mo", 0.1559, 0.1317, 0.0638], ["Te", 0.8227, 0.7993, 0.9892], ["Te", 0.8225, 0.7981, 0.1387], ["Mo", 0.3229, 0.4618, 0.0648], ["Te", 0.9869, 0.1306, 0.9911], ["Te", 0.9878, 0.1295, 0.1381], ["Mo", 0.4873, 0.802, 0.0631], ["Te", 0.1573, 0.4618, 0.9932], ["Te", 0.1567, 0.4658, 0.138], ["Mo", 0.491, 0.2993, 0.0628], ["Te", 0.1533, 0.9667, 0.9889], ["Te", 0.1567, 0.9658, 0.1372], ["Mo", 0.6602, 0.6323, 0.0636], ["Te", 0.3227, 0.2978, 0.9895], ["Te", 0.3245, 0.2958, 0.1369], ["Mo", 0.8194, 0.9622, 0.0643], ["Te", 0.4896, 0.6318, 0.991], ["Te", 0.4915, 0.6344, 0.1337], ["Mo", 0.6566, 0.1314, 0.0639], ["Te", 0.3206, 0.7981, 0.9882], ["Te", 0.3211, 0.8037, 0.1362], ["Mo", 0.8216, 0.4641, 0.0645], ["Te", 0.4913, 0.1328, 0.9889], ["Te", 0.488, 0.1309, 0.1363], ["Mo", 0.9883, 0.8008, 0.064], ["Te", 0.6581, 0.4659, 0.9892], ["Te", 0.6557, 0.4645, 0.1379], ["Mo", 0.9876, 0.2973, 0.0654], ["Te", 0.6557, 0.9657, 0.9895], ["Te", 0.6535, 0.9643, 0.1382], ["O", 0.0494, 0.3479, 0.4856], ["O", 0.0096, 0.8644, 0.5598], ["Ti", 0.5447, 0.0615, 0.3913], ["O", 0.263, 0.379, 0.5283], ["Ti", 0.0332, 0.1978, 0.6434], ["O", 0.4779, 0.6681, 0.6619], ["Ga", 0.6835, 0.705, 0.5301], ["O", 0.4123, 0.0089, 0.5721], ["O", 0.0898, 0.8047, 0.7632], ["O", 0.1897, 0.6755, 0.7917], ["O", 0.3767, 0.7097, 0.2318], ["Ga", 0.431, 0.6015, 0.2503], ["O", 0.6335, 0.9322, 0.636], ["O", 0.3815, 0.2019, 0.3798], ["Ti", 0.9938, 0.2478, 0.7817], ["O", 0.5405, 0.332, 0.2886], ["Ga", 0.5871, 0.8196, 0.698], ["O", 0.05, 0.0945, 0.5166], ["O", 0.5371, 0.5299, 0.5352], ["Ti", 0.1278, 0.7473, 0.3862], ["O", 0.3701, 0.6218, 0.328], ["Ti", 0.5576, 0.8649, 0.4735], ["O", 0.8398, 0.7616, 0.3073], ["Ti", 0.4505, 0.9676, 0.7605], ["O", 0.1462, 0.3871, 0.3655], ["O", 0.1216, 0.7491, 0.6464], ["Ti", 0.9584, 0.8808, 0.3572], ["O", 0.4674, 0.8222, 0.7442], ["O", 0.7369, 0.9406, 0.4426], ["O", 0.365, 0.3108, 0.6828], ["O", 0.2951, 0.1702, 0.276], ["O", 0.3568, 0.7886, 0.608], ["O", 0.6369, 0.2721, 0.3809], ["Ti", 0.9891, 0.4859, 0.4693], ["O", 0.0054, 0.9128, 0.6778], ["O", 0.0325, 0.3185, 0.5947], ["O", 0.6748, 0.1721, 0.6074], ["O", 0.9629, 0.7173, 0.3778], ["Ti", 0.7927, 0.9247, 0.7968], ["Ti", 0.2779, 0.8904, 0.622], ["O", 0.8266, 0.6507, 0.7117], ["O", 0.8573, 0.2421, 0.757], ["O", 0.3363, 0.0084, 0.7941], ["Ti", 0.067, 0.6479, 0.8417], ["O", 0.9907, 0.5633, 0.704], ["Ti", 0.3168, 0.9657, 0.4955], ["Ti", 0.5162, 0.8007, 0.8173], ["O", 0.7839, 0.657, 0.4984], ["O", 0.5869, 0.0824, 0.7238], ["Ga", 0.9565, 0.8102, 0.7336], ["Ti", 0.2603, 0.7116, 0.5357], ["O", 0.6797, 0.8806, 0.8504], ["O", 0.8452, 0.8063, 0.7851], ["O", 0.8513, 0.1619, 0.6481], ["O", 0.4523, 0.0577, 0.4508], ["O", 0.8837, 0.6272, 0.6081], ["O", 0.9183, 0.5497, 0.8114], ["O", 0.6884, 0.159, 0.453], ["O", 0.8422, 0.1279, 0.5386], ["O", 0.2087, 0.8532, 0.4403], ["O", 0.9484, 0.8981, 0.4325], ["Ti", 0.0586, 0.9777, 0.6121], ["Ti", 0.2646, 0.5617, 0.7785], ["O", 0.6309, 0.4444, 0.6063], ["Ti", 0.3393, 0.1976, 0.6312], ["O", 0.3876, 0.8162, 0.4914], ["O", 0.9683, 0.2888, 0.8648], ["O", 0.3354, 0.6032, 0.5563], ["O", 0.8816, 0.9797, 0.3436], ["O", 0.2344, 0.018, 0.6308], ["O", 0.9944, 0.6056, 0.5139], ["Ga", 0.7884, 0.2746, 0.3474], ["Ti", 0.7296, 0.9551, 0.3682], ["O", 0.2161, 0.2433, 0.4394], ["Ti", 0.7768, 0.9893, 0.5843], ["O", 0.1618, 0.1708, 0.6141], ["O", 0.8211, 0.4703, 0.4423], ["O", 0.6769, 0.5308, 0.3635], ["O", 0.2265, 0.7812, 0.3272], ["O", 0.9306, 0.0804, 0.8088], ["O", 0.7075, 0.7126, 0.6081], ["O", 0.6112, 0.74, 0.766], ["Ti", 0.1796, 0.9294, 0.8186], ["O", 0.0563, 0.2232, 0.7147], ["Ti", 0.7286, 0.5992, 0.6408], ["Ti", 0.4139, 0.4781, 0.6873], ["O", 0.072, 0.5756, 0.3993], ["O", 0.2563, 0.0694, 0.5017], ["Ga", 0.0238, 0.4435, 0.3429], ["Ga", 0.8568, 0.2071, 0.4669], ["O", 0.5365, 0.9104, 0.4012], ["Ga", 0.8213, 0.5018, 0.7504], ["O", 0.1271, 0.8069, 0.8713], ["O", 0.3117, 0.8812, 0.701], ["Ti", 0.85, 0.2646, 0.5869], ["Ga", 0.4018, 0.3505, 0.2763], ["O", 0.6883, 0.5184, 0.7961], ["Ti", 0.1595, 0.4386, 0.5468], ["O", 0.797, 0.8896, 0.5344], ["O", 0.7037, 0.0971, 0.3482], ["O", 0.3673, 0.5018, 0.7516], ["O", 0.2814, 0.4581, 0.6411], ["O", 0.5965, 0.5522, 0.6962], ["O", 0.13, 0.9583, 0.3441], ["O", 0.089, 0.5394, 0.8865], ["O", 0.3767, 0.6522, 0.8355], ["Ti", 0.909, 0.9891, 0.4752], ["Ti", 0.1683, 0.7235, 0.7178], ["O", 0.3841, 0.2679, 0.5592], ["Ti", 0.9955, 0.5703, 0.6299], ["Ti", 0.3207, 0.623, 0.6368], ["O", 0.9124, 0.3306, 0.4056], ["Ti", 0.6943, 0.3126, 0.4665], ["O", 0.3264, 0.4295, 0.2485], ["O", 0.1223, 0.5423, 0.2828], ["O", 0.7378, 0.9636, 0.7318], ["O", 0.6357, 0.3044, 0.5373], ["Ti", 0.5364, 0.3532, 0.38], ["O", 0.9284, 0.0257, 0.6183], ["Ga", 0.8362, 0.5499, 0.3753], ["O", 0.4887, 0.2029, 0.6462], ["Ti", 0.6531, 0.3104, 0.6362], ["O", 0.1135, 0.0281, 0.8194], ["O", 0.5576, 0.7212, 0.492], ["Ti", 0.2176, 0.1978, 0.5086], ["O", 0.94, 0.1337, 0.4307], ["O", 0.8523, 0.3384, 0.5115], ["O", 0.4269, 0.0317, 0.3355], ["O", 0.3614, 0.5317, 0.4357], ["Ga", 0.0934, 0.2821, 0.4257], ["O", 0.8642, 0.4496, 0.3279], ["O", 0.4921, 0.9334, 0.8288], ["Ga", 0.5504, 0.0022, 0.5922], ["O", 0.6175, 0.9575, 0.5353], ["Ti", 0.6769, 0.6686, 0.3225], ["Ga", 0.9254, 0.7012, 0.5356], ["O", 0.717, 0.3824, 0.7012], ["O", 0.5562, 0.3667, 0.4558], ["Ti", 0.5399, 0.3815, 0.5348], ["O", 0.6444, 0.7865, 0.3503], ["O", 0.8586, 0.4026, 0.6168], ["O", 0.923, 0.2917, 0.2979], ["Ti", 0.3039, 0.0696, 0.3376], ["O", 0.2428, 0.6221, 0.7048], ["Ti", 0.3241, 0.4837, 0.3686], ["O", 0.427, 0.418, 0.3499], ["O", 0.5838, 0.6109, 0.2621], ["O", 0.1307, 0.4146, 0.7926], ["O", 0.1673, 0.5645, 0.4942], ["Ga", 0.4118, 0.5502, 0.5059], ["O", 0.205, 0.8246, 0.5491], ["Ga", 0.7476, 0.1156, 0.7105], ["Ga", 0.2817, 0.6914, 0.2912], ["O", 0.1365, 0.5653, 0.5989], ["Ti", 0.6874, 0.6369, 0.7603], ["H", 0.1191, 0.4875, 0.2534], ["H", 0.6182, 0.3939, 0.2717], ["H", 0.9408, 0.224, 0.3026], ["H", 0.2224, 0.1353, 0.2522], ["H", 0.8871, 0.2449, 0.8825], ["H", 0.1755, 0.5629, 0.8945], ["H", 0.0068, 0.3797, 0.8731], ["H", 0.0485, 0.0528, 0.8208]]}, "definitions": "The barrier for holes is the channel's valence edge less the insulator's, and that for electrons is the insulator's conduction edge less the channel's. By our own rule, the glass's valence edge passes over one filled level for every 20 anions, which in oxides usually puts it 0.2 to 0.7 eV under the highest, and with nitrogen can put it further. Its conduction edge passes over up to as many empty levels that are spread over fewer than ten atoms.", "run_times": ["r²SCAN and HSE06 on the channel in our DFT code, 2 runs (3 to 12 atoms): 17 to 235 s each on 16 vCPUs (AMD EPYC, Intel Xeon).", "melt, quench and vibrations of the glass with PET-MAD, 6 runs (114 atoms): 1,503 to 3,183 s each on 4 vCPUs (AMD EPYC, Intel Xeon).", "r²SCAN relaxation of the glass in our DFT code, 6 runs (114 atoms): 190 to 636 s each on 16 vCPUs (AMD EPYC).", "levels of the glass in our DFT code, once with HSE06 and twice with dielectric-dependent PBE0, 6 runs (114 atoms): 344 to 808 s each on 16 vCPUs (AMD EPYC).", "melt and quench of the film with PET-MAD, 16 runs (163 atoms): 2,691 to 2,985 s each on 4 vCPUs (AMD EPYC).", "relaxation of the sheet on the film with PET-MAD and D3, 16 runs (199 atoms): 531 to 1,310 s each on 4 vCPUs (AMD EPYC, Intel Xeon).", "r²SCAN+rVV10 relaxation of the stack in our DFT code, 16 runs (199 atoms): 141 to 781 s each on 16 vCPUs (AMD EPYC, Intel Xeon)."]}